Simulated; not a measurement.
{"formula": "Fe3Ga", "space_group": "P6_3/mmc", "property": "shifts of the vibrations at Γ with pressure", "method": {"name": "harmonic modes at Γ, from force constants by displacements in r²SCAN, in cells with 2% less and more volume, with the shape and atoms relaxed, in the same magnetic order", "program": "The DFT code, with our own scripts for the modes and their slopes", "known_error": "In our only test on a metal, Sb, the slope was nearly twice the measured one, while in 14 insulators without moments, half of 62 measured slopes, all under 10 cm⁻¹ per GPa, were met within 0.4."}, "notes": ["A Grüneisen parameter is −d ln ν/d ln V, and a slope is that times the frequency over the bulk modulus, both at zero pressure and 0 K.", "In our tests, two codes' Grüneisen parameters differed by up to 0.15 for lines above 170 cm⁻¹, and mostly by up to 0.4 for those from 90 to 150, and none under 90 was compared. For a line near 90 cm⁻¹ that pressure softens fast, they were −5.9 and −4.4.", "In our tests on 20 non-magnetic metals in r²SCAN, 1.5 times the k-points along each axis changed the highest line's Grüneisen parameter by 3% or less in 18, and by 10 and 14% in the other two.", "The k-points can move a metal's low modes far: in our tests a denser mesh raised one by half in one metal, and made a large imaginary one real in another.", "The remaining notes are on the crystal's structure and ground state.", "A real form can lie above another if it is made at high pressure or temperature. DFT can also misrank two forms, as r²SCAN puts rutile above anatase, and hcp Co above bcc.", "r²SCAN puts the magnetic metals Cr, Fe and Co too low in energy beside many of their compounds, so one that has been made can seem unstable, most of all where that element is among its competing phases.", "r²SCAN can give a metal moments that are too large, or that the real one lacks, and can choose the wrong order."], "caution": "Some of these results are doubtful; see the notes after them.", "structure": {"cell": {"a": 5.163, "c": 4.228}, "sites": [["Fe", "6h", 0.8405, 0.681, 0.25], ["Ga", "2c", "1/3", "2/3", 0.25]], "relaxed_in": "r²SCAN", "starting_structure": "a calculated one from the Materials Project"}, "values": {"highest_mode_slope_cm-1_per_GPa": 3.7, "highest_mode_gruneisen_parameter": 1.83, "least_gruneisen_parameter_of_modes_from_50_cm-1": null, "modes": [{"frequency_cm-1": 93, "symmetry": "E2g", "allowed_in": "Raman", "gruneisen_parameter": 10.8, "slope_cm-1_per_GPa": 6.6, "kinetic_energy_and_motion": "Fe 97%"}, {"frequency_cm-1": 109, "symmetry": "E1g", "allowed_in": "Raman", "gruneisen_parameter": 4.9, "slope_cm-1_per_GPa": 3.5, "kinetic_energy_and_motion": "Fe 100%"}, {"frequency_cm-1": 134, "symmetry": "E2g", "allowed_in": "Raman", "gruneisen_parameter": 2.2, "slope_cm-1_per_GPa": 2.0, "kinetic_energy_and_motion": "Ga 62%, Fe 38%"}, {"frequency_cm-1": 142, "symmetry": "A2g", "allowed_in": "neither Raman nor infrared", "gruneisen_parameter": 3.4, "slope_cm-1_per_GPa": 3.1, "kinetic_energy_and_motion": "Fe 100%"}, {"frequency_cm-1": 147, "symmetry": "B1g", "allowed_in": "neither Raman nor infrared", "gruneisen_parameter": 1.5, "slope_cm-1_per_GPa": 1.4, "kinetic_energy_and_motion": "Ga 85%"}, {"frequency_cm-1": 200, "symmetry": "E1u", "allowed_in": "infrared", "gruneisen_parameter": 1.49, "slope_cm-1_per_GPa": 2.0, "kinetic_energy_and_motion": "Fe 52%, Ga 48%"}, {"frequency_cm-1": 201, "symmetry": "A2u", "allowed_in": "infrared", "gruneisen_parameter": 2.17, "slope_cm-1_per_GPa": 2.9, "kinetic_energy_and_motion": "Ga 71%, Fe 29%"}, {"frequency_cm-1": 208, "symmetry": "B2u", "allowed_in": "neither Raman nor infrared", "gruneisen_parameter": null, "slope_cm-1_per_GPa": null, "kinetic_energy_and_motion": "Fe 100%"}, {"frequency_cm-1": 208, "symmetry": "B1u", "allowed_in": "neither Raman nor infrared", "gruneisen_parameter": 1.55, "slope_cm-1_per_GPa": 2.1, "kinetic_energy_and_motion": "Fe 100%"}, {"frequency_cm-1": 232, "symmetry": "E2u", "allowed_in": "neither Raman nor infrared", "gruneisen_parameter": 1.5, "slope_cm-1_per_GPa": 2.3, "kinetic_energy_and_motion": "Fe 100%"}, {"frequency_cm-1": 273, "symmetry": "E1u", "allowed_in": "infrared", "gruneisen_parameter": 1.88, "slope_cm-1_per_GPa": 3.4, "kinetic_energy_and_motion": "Fe 78%, Ga 22%"}, {"frequency_cm-1": 281, "symmetry": "A1g", "allowed_in": "Raman", "gruneisen_parameter": 1.78, "slope_cm-1_per_GPa": 3.3, "kinetic_energy_and_motion": "Fe 100%"}, {"frequency_cm-1": 283, "symmetry": "E2g", "allowed_in": "Raman", "gruneisen_parameter": 2.26, "slope_cm-1_per_GPa": 4.2, "kinetic_energy_and_motion": "Fe 65%, Ga 35%"}, {"frequency_cm-1": 305, "symmetry": "B1g", "allowed_in": "neither Raman nor infrared", "gruneisen_parameter": 1.83, "slope_cm-1_per_GPa": 3.7, "kinetic_energy_and_motion": "Fe 85%"}], "bulk_modulus_GPa": 152, "percent_change_of_axes_for_1_percent_of_volume": {"a": 0.35, "c": 0.3}}, "ground_state": {"method": "r²SCAN", "program": "dft", "energy_above_hull_meV_per_atom": 38, "magnetic_order": "ferromagnetic"}, "notes_on_the_results": {"notes": ["In frozen waves, with the same functional and other k-points, the mode nearest to the one at 93 cm⁻¹ lies at 79, so that frequency is doubtful.", "The line at 208 cm⁻¹ moves too unevenly on the two sides to have a single slope. Squeezing and stretching give Grüneisen parameters of −0.14 and −1.16. Any other figure for such a line is the mean of the two sides', and counts as no value.", "If it's really a metal, free electrons largely hide the infrared lines.", "Its harmonic spectrum, by frozen waves, has a mode of 27i cm⁻¹ at M, so the crystal may distort at 0 K, and all of this is for the undistorted structure. r²SCAN can invent an imaginary mode in a magnetic metal: in our test it gave a stable ferromagnet (hcp Co) a large one, in two programs.", "The remaining notes are on the crystal's structure and ground state.", "The crystal lies 38 meV per atom above another structure of this formula, a measured one (COD 1525358) in space group Pm-3m."]}, "run_times": {"this_property": ["r²SCAN relaxation in a fixed cell, 7 runs (8 atoms, 1,200 k-points, spin-polarised): from 10 s (1 step) to 16 s (3 steps) on 16 vCPUs (AMD EPYC), summing to 91 s.", "r²SCAN finite-difference Γ-point phonons with their ground state, 3 runs (8 atoms, 1,200 k-points, spin-polarised): 5.2 to 5.9 min each on 16 vCPUs (AMD EPYC), summing to 16 min.", "Together these used 4.8 vCPU-hours."]}}